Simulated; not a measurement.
{"formula": "CaNbO4", "space_group": "P-1", "property": "band gap under pressure", "method": {"name": "r²SCAN, from cells of slightly less and more volume with the shape and atoms relaxed, at 0 K", "program": "dft", "known_error": "In our tests of r²SCAN on nine mostly stiff crystals without moments, the gap's dE/d ln V was on average 1.0 eV from the measured one and its dE/dP 7 meV per GPa, though a soft crystal's error per GPa can be many times that."}, "notes": ["The remaining notes are on the crystal's structure and ground state.", "In a wide-gap oxide of Ti, V, Nb, Ta, Mo or W, the gap in r²SCAN is typically 0 to 15% below the measured edge of absorption, by our tests."], "caution": "Some of these results are doubtful; see the notes after them.", "values": {"gap_slope_with_pressure_meV_per_GPa": -6.5, "gap_slope_with_log_volume_eV": 0.57, "least_direct_gap_slope_with_log_volume_eV": -0.29, "hydrostatic_bulk_modulus_GPa": 87.0}, "structure": {"cell": {"a": 5.289, "b": 5.408, "c": 6.408, "alpha": 70.84, "beta": 78.31, "gamma": 83.44}, "sites": [["Ca", "2i", 0.2029, 0.4249, 0.235], ["Nb", "2i", 0.2723, 0.0827, 0.8496], ["O", "2i", 0.0158, 0.8058, 0.9269], ["O", "2i", 0.1766, 0.3476, 0.6175], ["O", "2i", 0.4873, 0.0544, 0.3848], ["O", "2i", 0.4966, 0.7532, 0.041]], "relaxed_in": "r²SCAN", "starting_structure": "a calculated one from the Alexandria database"}, "ground_state": {"method": "r²SCAN", "program": "dft", "energy_above_hull_meV_per_atom": 67, "band_gap_eV": 3.53, "magnetic_order": "none"}, "notes_on_the_results": {"notes": ["With 2% less and more volume (steps of 0.02 in ln V), and the shape and atoms relaxed, the pressure changes by +1.66 and −1.82 GPa, which is a bulk modulus of 87.0 GPa. Each 1% of volume changes a by 0.21%, b by 0.41% and c by −0.01%, and the angles too.", "The r²SCAN gap changes by −14 meV when squeezed and by +9 meV when stretched, so dE/d ln V is 0.57 eV and dE/dP is −6.5 meV per GPa.", "The least direct gap changes by +3 meV when squeezed and by −9 meV when stretched, so its dE/d ln V is −0.29 eV and its dE/dP is 3.3 meV per GPa. The two sides differ, so that slope is rough.", "A slope of under 1 eV in the volume is within the method's error, so even its sign is unsure."]}, "run_times": {"this_property": ["r²SCAN relaxation in a fixed cell, 11 runs (12 atoms, 240 k-points): from 10 s (1 step) to 29 s (7 steps) on 16 vCPUs (AMD EPYC), summing to 4.1 min.", "r²SCAN single point with band energies, 3 runs (12 atoms, 60 k-points, bands at 91 k-points): 6 to 7 s each on 16 vCPUs (AMD EPYC), summing to 19 s.", "Together these used 70 vCPU-minutes."]}}